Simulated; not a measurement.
{"formula": "FeSeO4", "space_group": "Pmn2_1", "property": "a calculation that gave no result", "of": {"calculation": "magnetocrystalline anisotropy", "settings": {"functional": "r2SCAN", "self-consistent": false}}, "method": {"name": "magnetocrystalline anisotropy, for the crystal as relaxed in r²SCAN+U (U = 2.5 eV on Fe)", "program": "dft"}, "notes": ["The remaining notes are on the crystal's structure and ground state.", "In our tests on oxides, the gap in r²SCAN with a U missed measured ones by 0.5 eV on average, and was about as often too wide as too narrow.", "r²SCAN+U can choose the wrong magnetic order, or give one to a crystal that really has none."], "structure": {"cell": {"a": 6.103, "b": 4.963, "c": 4.833}, "sites": [["Fe", "2a", 0, 0.0682, 0], ["Se", "2a", 0, 0.6575, 0.4422], ["O", "2a", 0, 0.3465, 0.3389], ["O", "2a", 0, 0.6883, 0.7784], ["O", "4b", 0.2102, 0.8287, 0.3045]], "relaxed_in": "r²SCAN+U (U = 2.5 eV on Fe)", "starting_structure": "a calculated one from the Alexandria database"}, "ground_state": {"method": "r²SCAN+U", "program": "dft", "energy_above_hull_meV_per_atom": 116, "magnetic_order": "antiferromagnetic"}, "notes_on_the_results": {"notes": ["The anisotropy is not settled, since the spins' response to spin–orbit coupling comes out unstable. An unstable response may be the method's fault, or the calculated collinear order may be no minimum.", "The remaining notes are on the crystal's structure and ground state.", "Another structure of this formula, one from the Materials Project in space group Cmcm, lies 40 meV per atom below the crystal."]}, "run_times": {"this_calculation": ["r²SCAN single point with force-theorem magnetic anisotropy, stopped by an error, 3 runs (24 atoms, 32 k-points, spin-polarised): 62 s to 1.9 min each on 16 vCPUs (AMD EPYC), summing to 4.0 min."]}}